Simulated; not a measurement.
{"formula": "Na3Sr3GaP4", "space_group": "P6_3mc", "property": "infrared spectrum", "method": {"name": "r²SCAN+rVV10, from the harmonic vibrations at Γ and the Born charges, with the response to a field in r²SCAN", "program": "dft", "known_error": "In our tests of r²SCAN on 200 measured infrared and Raman lines of 41 crystals, half of the frequencies were within 1.6% and nine in ten within 7%, soft ones worst, but no intensity was compared with a measurement."}, "notes": ["By symmetry, the optical modes are 11E2, seen in Raman spectra alone; 7A1 + 10E1, seen in both Raman and infrared spectra; and 3A2 + 8B1 + 3B2, seen in neither.", "Only a few kinds of bond are examined in naming a mode's motion, so it may also stretch others.", "The lines are at their harmonic, transverse frequencies. Stability away from Γ wasn't calculated. Intensities are areas, averaged over directions and for a mole of the formula as it's written. A relative one has the largest as 100, and is null where symmetry forbids the line. Brackets give the direction of the field that is absorbed. Only the main shares of the kinetic energy are given."], "caution": "The crystal's structure or ground state is in some doubt; see the notes after the results.", "structure": {"cell": {"a": 9.335, "c": 7.356}, "sites": [["Na", "6c", 0.1342, 0.8658, 0], ["Sr", "6c", 0.4775, 0.5225, 0.3311], ["Ga", "2b", "1/3", "2/3", 0.7061], ["P", "2b", "1/3", "2/3", 0.0445], ["P", "6c", 0.1904, 0.8096, 0.6117]], "relaxed_in": "r²SCAN+rVV10", "starting_structure": "a measured one from the Crystallography Open Database"}, "values": {"infrared_active_lines": 17, "strongest_line_cm-1": 196, "its_intensity_km_per_mol": 1123, "total_intensity_km_per_mol": 4339, "highest_polar_longitudinal_frequency_cm-1": 329, "lines": [{"frequency_cm-1": 72, "symmetry": "E2", "relative_intensity": null, "raman_active": true, "kinetic_energy": "Sr 89%"}, {"frequency_cm-1": 78, "symmetry": "E1 (⊥ c)", "relative_intensity": 0, "raman_active": true, "kinetic_energy": "Na 61%, Sr 33%"}, {"frequency_cm-1": 82, "symmetry": "E2", "relative_intensity": null, "raman_active": true, "kinetic_energy": "Sr 66%, Na 32%"}, {"frequency_cm-1": 88, "symmetry": "B2", "relative_intensity": null, "raman_active": false, "kinetic_energy": "Sr 92%"}, {"frequency_cm-1": 92, "symmetry": "A2", "relative_intensity": null, "raman_active": false, "kinetic_energy": "Sr 98%"}, {"frequency_cm-1": 95, "symmetry": "E2", "relative_intensity": null, "raman_active": true, "kinetic_energy": "Sr 54%, Na 23%"}, {"frequency_cm-1": 96, "symmetry": "B1", "relative_intensity": null, "raman_active": false, "kinetic_energy": "Sr 41%, Ga 32%, Na 17%"}, {"frequency_cm-1": 101, "symmetry": "E2", "relative_intensity": null, "raman_active": true, "kinetic_energy": "Na 64%, Sr 30%"}, {"frequency_cm-1": 105, "symmetry": "A1 (∥ c)", "relative_intensity": 6, "raman_active": true, "kinetic_energy": "Sr 49%, Ga 27%, Na 21%"}, {"frequency_cm-1": 109, "symmetry": "E1 (⊥ c)", "relative_intensity": 5, "raman_active": true, "kinetic_energy": "Na 60%, Sr 31%"}, {"frequency_cm-1": 117, "symmetry": "B1", "relative_intensity": null, "raman_active": false, "kinetic_energy": "Na 60%, Ga 31%"}, {"frequency_cm-1": 118, "symmetry": "A1 (∥ c)", "relative_intensity": 2, "raman_active": true, "kinetic_energy": "Na 61%, Sr 34%"}, {"frequency_cm-1": 129, "symmetry": "E2", "relative_intensity": null, "raman_active": true, "kinetic_energy": "Ga 31%, Sr 24%, Na 23%"}, {"frequency_cm-1": 132, "symmetry": "E1 (⊥ c)", "relative_intensity": 4, "raman_active": true, "kinetic_energy": "Sr 75%"}, {"frequency_cm-1": 136, "symmetry": "A1 (∥ c)", "relative_intensity": 3, "raman_active": true, "kinetic_energy": "Sr 48%, Na 29%, Ga 20%"}, {"frequency_cm-1": 139, "symmetry": "B1", "relative_intensity": null, "raman_active": false, "kinetic_energy": "Na 50%, Sr 37%"}, {"frequency_cm-1": 141, "symmetry": "E1 (⊥ c)", "relative_intensity": 42, "raman_active": true, "kinetic_energy": "Na 44%, Sr 32%, P 23%"}, {"frequency_cm-1": 149, "symmetry": "E2", "relative_intensity": null, "raman_active": true, "kinetic_energy": "Na 49%, P 28%"}, {"frequency_cm-1": 150, "symmetry": "E1 (⊥ c)", "relative_intensity": 16, "raman_active": true, "kinetic_energy": "Sr 53%, Ga 25%"}, {"frequency_cm-1": 159, "symmetry": "E2", "relative_intensity": null, "raman_active": true, "kinetic_energy": "P 78%"}, {"frequency_cm-1": 162, "symmetry": "E1 (⊥ c)", "relative_intensity": 10, "raman_active": true, "kinetic_energy": "P 77%", "motion": "turns GaP₄ groups"}, {"frequency_cm-1": 162, "symmetry": "A2", "relative_intensity": null, "raman_active": false, "kinetic_energy": "P 50%, Na 49%"}, {"frequency_cm-1": 165, "symmetry": "A1 (∥ c)", "relative_intensity": 6, "raman_active": true, "kinetic_energy": "Na 69%"}, {"frequency_cm-1": 167, "symmetry": "B2", "relative_intensity": null, "raman_active": false, "kinetic_energy": "P 55%, Na 45%"}, {"frequency_cm-1": 177, "symmetry": "B1", "relative_intensity": null, "raman_active": false, "kinetic_energy": "Sr 52%, Na 43%"}, {"frequency_cm-1": 184, "symmetry": "B1", "relative_intensity": null, "raman_active": false, "kinetic_energy": "Sr 64%, Na 19%"}, {"frequency_cm-1": 196, "symmetry": "A1 (∥ c)", "relative_intensity": 100, "raman_active": true, "kinetic_energy": "P 74%", "motion": "bends GaP₄ groups"}, {"frequency_cm-1": 197, "symmetry": "E2", "relative_intensity": null, "raman_active": true, "kinetic_energy": "P 75%, Na 18%"}, {"frequency_cm-1": 198, "symmetry": "E1 (⊥ c)", "relative_intensity": 11, "raman_active": true, "kinetic_energy": "P 69%, Na 30%", "motion": "bends GaP₄ groups"}, {"frequency_cm-1": 212, "symmetry": "B1", "relative_intensity": null, "raman_active": false, "kinetic_energy": "P 77%, Ga 15%", "motion": "bends GaP₄ groups"}, {"frequency_cm-1": 217, "symmetry": "E2", "relative_intensity": null, "raman_active": true, "kinetic_energy": "Na 69%, Ga 16%"}, {"frequency_cm-1": 218, "symmetry": "E1 (⊥ c)", "relative_intensity": 33, "raman_active": true, "kinetic_energy": "P 64%, Na 16%", "motion": "bends GaP₄ groups"}, {"frequency_cm-1": 235, "symmetry": "B2", "relative_intensity": null, "raman_active": false, "kinetic_energy": "Na 50%, P 42%"}, {"frequency_cm-1": 236, "symmetry": "A2", "relative_intensity": null, "raman_active": false, "kinetic_energy": "P 49%, Na 49%"}, {"frequency_cm-1": 238, "symmetry": "E1 (⊥ c)", "relative_intensity": 64, "raman_active": true, "kinetic_energy": "P 49%, Na 43%"}, {"frequency_cm-1": 255, "symmetry": "E2", "relative_intensity": null, "raman_active": true, "kinetic_energy": "P 93%", "motion": "bends GaP₄ groups"}, {"frequency_cm-1": 262, "symmetry": "A1 (∥ c)", "relative_intensity": 24, "raman_active": true, "kinetic_energy": "P 89%", "motion": "stretches Ga–P antisymmetrically"}, {"frequency_cm-1": 266, "symmetry": "B1", "relative_intensity": null, "raman_active": false, "kinetic_energy": "P 91%", "motion": "stretches Ga–P antisymmetrically"}, {"frequency_cm-1": 290, "symmetry": "E2", "relative_intensity": null, "raman_active": true, "kinetic_energy": "P 73%, Ga 21%", "motion": "stretches Ga–P antisymmetrically"}, {"frequency_cm-1": 303, "symmetry": "E1 (⊥ c)", "relative_intensity": 57, "raman_active": true, "kinetic_energy": "P 70%, Ga 24%", "motion": "stretches Ga–P antisymmetrically"}, {"frequency_cm-1": 306, "symmetry": "B1", "relative_intensity": null, "raman_active": false, "kinetic_energy": "P 96%", "motion": "stretches Ga–P symmetrically"}, {"frequency_cm-1": 308, "symmetry": "A1 (∥ c)", "relative_intensity": 2, "raman_active": true, "kinetic_energy": "P 98%", "motion": "stretches Ga–P"}]}, "ground_state": {"method": "r²SCAN+rVV10", "program": "dft", "energy_above_hull_meV_per_atom": 0, "magnetic_order": "none"}, "notes_on_the_results": {"notes": ["The Born charges, as means over directions and each element's atoms, are 1.10 for Na, 2.16 for Sr, 1.70 for Ga and −2.87 for P. A line's dipole needn't follow from the mean Born charges, since their principal values run from 0.77 to 1.44 for Na, from 1.07 to 3.12 for Sr and from −4.11 to −2.46 for P.", "The remaining notes are on the crystal's structure and ground state.", "At its size, the gap in r²SCAN+rVV10 is typically 20 to 40% too narrow, by our tests, and can be under half the real one."]}, "run_times": {"this_property": ["r²SCAN+rVV10 finite-difference Γ-point phonons with their ground state (22 atoms, 80 k-points): 3.4 min on 16 vCPUs (AMD EPYC).", "r²SCAN DFPT permittivity and Born charges with their ground state (22 atoms, 80 k-points, further k-points of its own for the field's response): 71 s on 16 vCPUs (AMD EPYC).", "Together these used 73 vCPU-minutes."]}}